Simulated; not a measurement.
{"formula": "MgAgSb", "space_group": "I-4c2", "property": "point defect", "of": {"defect": "Ag on Mg's site"}, "method": {"name": "r²SCAN supercell at one k-point, searched from several starting structures in PBEsol, corrected for its size, and set against HSE06's band edges", "program": "VASP 6.6.1, with our DFT code for the band edges and the permittivity, and pydefect 0.10.1 for the correction"}, "notes": ["Charges from +1 to −3 were calculated, in a supercell of 96 atoms whose images lie 13.0 Å apart. There, at one mean-value k-point, away from Γ, VASP relaxed 15 defect structures with PBEsol, and then, with r²SCAN, the best at each charge that the defect held. A relaxation stops, often at its first step in the second functional, once it is predicted to gain under 4 meV more in the first or 8 meV in the second, and that gain is counted. One that runs out of steps may have up to 50 meV left. The size correction (after Kumagai and Oba) uses a static permittivity of 31 to 32 by axis.", "Where Ag has a partly filled d or f shell, its levels are less sure, since r²SCAN misplaces such a shell.", "Only the nearest neighbours are listed, so longer bonds may be left out."], "caution": "Some of these results are doubtful; see the notes after them.", "values": {"host_band_gap_eV": 0.3, "stable_charges": [0, -1], "transition_levels": [{"charges": "0/-1", "above_valence_band_eV": 0.0, "below_conduction_band_eV": 0.29, "kind": "shallow acceptor"}], "formation_energy_with_fermi_level_at_valence_band_top_eV": {"0": 0.35, "-1": 0.36}, "formation_energy_with_fermi_level_in_mid_gap_eV": 0.21, "growth_for_these_energies": {"favours_the_defect": "most", "chemical_potentials_from_elements_at_0_K_eV": {"Ag": 0.0, "Mg": -0.86}, "in_equilibrium_with": ["the phases into which the crystal would decompose, in its place", "elemental Ag", "elemental Sb", "solid Mg₃Sb₂ from the Materials Project"]}}, "structure": {"cell": {"a": 9.221, "c": 12.653}, "sites": [["Mg", "16i", 0.0276, 0.2809, 0.1133], ["Ag", "4a", 0, 0, 0.25], ["Ag", "4b", 0, 0, 0], ["Ag", "8e", 0.2801, 0.2801, 0.25], ["Sb", "16i", 0.0267, 0.2661, 0.3832]], "relaxed_in": "r²SCAN", "starting_structure": "a measured one from the Crystallography Open Database"}, "ground_state": {"method": "r²SCAN", "program": "our DFT code", "energy_above_hull_meV_per_atom": 23, "magnetic_order": "none"}, "notes_on_the_results": {"notes": ["Aligned by the mean electrostatic potential, HSE06's valence-band top lies 0.17 eV below r²SCAN's, and its conduction-band bottom 0.10 eV below r²SCAN's, whose gap is 0.22 eV with the supercell's settings. These values leave out spin–orbit coupling, which hardly changes the ground state's gap. Unless it is said below, a deep level stays put while those edges move, so its depth changes by that edge's shift.", "The level (0/−1) is shallow: no deeper state of its hole was found by a search that began in PBEsol, and a hydrogen-like model with a calculated band mass of 0.26 free-electron masses binds it by under 0.01 eV.", "At a charge of −1, it has 4 Ag at 2.91 to 3.08 Å and 5 Sb at 2.91 to 3.60 Å, where Mg had 4 Ag at 2.90 to 3.12 Å and 5 Sb at 2.96 to 3.42 Å.", "These energies put the crystal 23 meV per atom above its competing phases of other formulas, which is within the functional's error, so it is taken as level with them, which narrows the chemical potentials' range or fixes them.", "Another form of this crystal is 3 meV per atom lower, so this one may be unstable to a distortion that this supercell can't hold.", "The remaining notes are on the crystal's structure and ground state.", "In r²SCAN, a gap as narrow as this crystal's is often half the real one, or less."], "on_the_method": {"known_error": "This sort of defect wasn't checked systematically, but donors' levels deeper than 0.1 eV were 0.4 eV from measured ones on average, and anion vacancies' 0.6 eV; formation energies were 0.5 eV off for Schottky and Frenkel pairs, nearly all in halides, and a like calculation of neutral oxygen vacancies was 0.8 eV off."}}, "run_times": {"this_property": ["Our DFT code, r²SCAN single point (24 atoms, 16 k-points): 24 s on 4 vCPUs (Intel Xeon).", "Our DFT code, HSE06 single point with band energies, 3 runs (24 atoms, 3×3×3 k-mesh): from 3.2 min (bands at 4 k-points) to 5.4 min (bands at 10 k-points) on 32 vCPUs (Intel Xeon), summing to 14 min.", "Our DFT code, r²SCAN single point with band energies (24 atoms, 75 k-points, bands at 4 k-points): 71 s on 4 vCPUs (Intel Xeon).", "Our DFT code, r²SCAN DFPT Γ-point phonons, permittivity and Born charges with their ground state (24 atoms, 75 k-points, 8×8×8 k-mesh for the density and further k-points of its own for the field's response): 21 min on 16 vCPUs (Intel Xeon).", "pydefect, finite-size charge corrections, 14 runs: 2 to 3 s each on 4 vCPUs (AMD EPYC), summing to 29 s.", "Its runs, timed or not, include those on the perfect crystal, and any on an element, but not those behind its hull of competing phases."]}}